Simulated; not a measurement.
{"subject": "2H-WSe₂ with Mn on 4.17% of the W sites (6.7×10²⁰ cm⁻³)", "series": ["Dopants on 4.17% of the W sites of 2H-WSe₂ (6.7×10²⁰ cm⁻³)", "Mn on W in 2H-WSe₂"], "host": {"name": "2H-WSe₂", "space_group": "P6_3/mmc", "conventional_vectors_ang": {"a": [3.3, 0.0, 0.0], "b": [-1.65, 2.858, 0.0], "c": [0.0, 0.0, 13.151]}, "about": "Its lattice was relaxed beforehand in our DFT code, with r²SCAN+rVV10. It's the bulk layered crystal, and not a monolayer. Where the cell has several layers, only one holds a dopant.", "conduction_edge_at": "0.54 of the way from Γ to K", "valence_edge_at": "Γ"}, "cell": {"about": "One neutral dopant in a periodic cell with the undoped lattice, so the dopants form an ordered array, all of them substitutional, with no pairs, clusters or compensating defects. It doesn't show whether so much can be dissolved, or how much of it would be active in a real sample. In particular, one neutral dopant can't form a negative DX centre by taking another's electron.", "formula": "W23Se48Mn", "nearest_dopants_apart_ang": 11.4, "vectors_ang": [[-9.9, -5.716, 0.0], [-9.9, 5.716, 0.0], [0.0, 0.0, -13.151]]}, "structure": {"method": "r²SCAN+rVV10 in VASP 6.6.1 (our patched build), on a k-mesh of 3×3×3, through Γ, with our own optimiser. PBEsol first relaxed 6 starts with no symmetry in a cell of 72 atoms: the dopant on its site, with its neighbours moved out or in, with a bond broken in either of two ways, and shaken. r²SCAN+rVV10 then relaxed the lowest few there, each with the symmetry that it nearly had, and the best once more with no symmetry and a bond stretched. A form with less symmetry is taken only if it's lower by about 0.03 eV. In r²SCAN+rVV10, a dopant whose valence differs from the replaced atom's began with a moment, and unless one is given lost it, or was lower without it. A hybrid's own relaxation, which wasn't run, might trap a carrier that this leaves free.", "site": "W site, beside 6 Se", "point_group": "mm2", "keeps_the_site's_symmetry": false, "dopant's_move_ang": 0.12, "bonds_ang": ["Se 2.430", "Se 2.430", "Se 2.467", "Se 2.467", "Se 2.467", "Se 2.467"], "moment_bohr_magnetons": 1.0, "the_replaced_atom's_bonds_ang": ["Se 2.533", "Se 2.533", "Se 2.533", "Se 2.533", "Se 2.533", "Se 2.533"], "atoms_near_the_dopant_ang": ["Mn 0.000 0.000 0.000", "Se 1.557 -0.899 1.635", "Se 1.557 -0.899 -1.634", "Se -1.694 -0.838 1.586", "Se -1.694 -0.838 -1.586", "Se -0.121 1.886 1.586", "Se -0.121 1.886 -1.586", "W 1.575 -2.820 0.000", "W 3.230 0.046 0.000", "W -1.781 -2.808 0.000", "W 1.541 2.947 0.000", "W -3.457 0.114 0.000", "W -1.828 2.937 0.000", "Se -0.110 -3.741 1.662", "Se -0.110 -3.741 -1.662", "Se 3.185 1.965 1.662", "Se 3.185 1.965 -1.662"], "other_forms": [{"energy_over_it_eV": 0.07, "site": "W site, beside 6 Se", "point_group": "-6m2", "keeps_the_site's_symmetry": true, "dopant's_move_ang": 0.0, "bonds_ang": ["Se 2.457", "Se 2.457", "Se 2.457", "Se 2.457", "Se 2.457", "Se 2.457"], "moment_bohr_magnetons": 1.0}], "notes": ["Another site or form lies close, and the other methods might prefer it."]}, "lattice_strain": {"method": "r²SCAN+rVV10 in VASP 6.6.1 (our patched build): the doped cell's stress, less the undoped cell's and corrected for the plane waves' cutoff and the forces left on its atoms, over the host's stiffness. This is the strain that would free the cell, to first order, averaged over the dopant's orientations. It includes the free carriers' own effect. The bands below are at the undoped lattice, and the gap's further change is the undoped host's under this strain, in r²SCAN+rVV10.", "known_error": "Against measured lattices, for 17 dopants in Si, Ge, diamond, GaAs, GaSb and two oxides, the median error in the strain over the dopants' density was 0.25 Å³, or 9%, with every sign right, which passed our check. In those oxides, Nb's in SrTiO₃ was 1% too large, and Sn's in In₂O₃ 37% too small. It has no layered host.", "mean_linear_strain_percent": -0.02, "by_axis_percent": {"across c": 0.056, "along c": -0.171}, "linear_strain_over_the_dopants'_density_ang3": -0.29, "gap's_further_change_eV": -0.009}, "bands": {"method": "Each method is a self-consistent run in VASP 6.6.1 (our patched build) on the structure above, with a Gaussian smearing of 0.08 eV and no spin–orbit coupling. Our own script unfolds its orbitals by projecting them on the host's Bloch states. A doped cell's band edge is where most of the weight of the host's edge state has gone, so the dopant's own states may lie in the gap beyond it. Where the dopant splits degenerate states, an edge or valley is the mean of those that fold onto one k-point of the cell. Changes are from the same cell with no dopant, and an edge's own shift is against the mean potential at the cores of the host's atoms beyond the dopant's neighbours. A share on an atom is that of the weight within all the atoms' spheres. Carriers count as free where over half of their orbital (or 35%, if that gives a whole number of them) lies on the host's few states nearest the edge, or nearly all on its nearest dozen, and the edge itself holds some. Two filled orbitals that share one such state evenly count as one. The plane waves reach 430 eV, with the PAW files Mn_pv, Se_GW and W_sv. Levels are from the doped cell's valence edge, and their ranges are over the k-points that were run. The dopant's own are the states with over a quarter of their weight on it, within the energies that were looked at. For these levels, an edge that isn't well defined is taken as the undoped cell's, aligned by the potential at the cores, or, in a cell with no free carriers or partly filled band, as its lowest empty level, if that is higher.", "known_error": "Which of a dopant's carriers are bound, and its own levels, weren't checked against measurements, and one dopant in a cell can't be a mixture of charge states. Mo on 6.25% of In₂O₃'s In sites has no free electrons here in HSE06, though measured Mo-doped films have 2 to 5×10²⁰ cm⁻³. In our tests on F in ZnO and Al in Si, a cutoff of 620 eV with finer grids moved the meta-GGAs' change of gap, Fermi level and mass by at most 1%. For Al in 54 atoms of Si, a finer k-mesh moved HSE06's by 3%, 1% and under 1%. The array's shape matters. For 147 dopants in two shapes of cell, scaled to one concentration, r²SCAN's change of gap differed by a median of 0.012 eV (28% of it), and for one in ten by over 0.04 eV, or more than its own size. ", "r²SCAN, a meta-GGA": {"k_mesh": "3×3×3, through Γ", "spin": "It was started with a moment, and the array's moments are all parallel. An edge's level is the two spins' mean.", "outcome": "It gives no free carriers.", "moment_bohr_magnetons": {"cell": 1.0, "in_the_dopant's_sphere": 2.42, "in_its_neighbours'": -0.41}, "undoped_gap_eV": 1.136, "conduction_edge": {"shift_eV": 0.047, "weight_kept_percent": 83, "on_the_dopant_percent": 2.0, "split_in_the_majority_spin_between": [{"shift_eV": 0.011, "weight_percent": 45}, {"shift_eV": 0.075, "weight_percent": 12}, {"shift_eV": 0.132, "weight_percent": 10}, {"shift_eV": 0.263, "weight_percent": 16}], "minority_spin_over_majority_eV": -0.07}, "valence_edge": {"note": "It isn't well defined, since the dopant spreads its weight over levels that lie well apart.", "split_in_the_majority_spin_between": [{"shift_eV": -0.198, "weight_percent": 62}, {"shift_eV": 0.267, "weight_percent": 24}, {"shift_eV": 0.575, "weight_percent": 11}]}, "gap_between_the_cell's_filled_and_empty_bands_at_the_k_points_run_eV": 0.273, "next_valleys": [{"band": "conduction", "at": "0.25 of the way from K to H", "from_the_edge_when_undoped_eV": 0.255, "change_eV": -0.031}, {"band": "valence", "at": "K", "from_the_edge_when_undoped_eV": 0.224, "change_eV": null}], "impurity_bands_in_the_gap": [{"spin": "majority", "mean_eV": 0.27, "range_eV": [0.19, 0.3], "filled_percent": 100, "on_the_dopant_percent": 12, "on_its_neighbours_percent": 14, "can_hold_electrons": 1}, {"spin": "majority", "mean_eV": 0.8, "range_eV": [0.58, 1.03], "filled_percent": 0, "on_the_dopant_percent": 29, "on_its_neighbours_percent": 28, "can_hold_electrons": 4}], "dopant's_own_levels": [{"shell": "d", "lies": "in the gap", "spin": "majority", "mean_eV": 0.91, "range_eV": [0.75, 1.03], "filled_percent": 0, "on_the_dopant_percent": 42}, {"shell": "d", "lies": "in the conduction band", "spin": "minority", "mean_eV": 1.79, "range_eV": [1.34, 2.06], "filled_percent": 0, "on_the_dopant_percent": 41}], "energies_looked_at_eV": [-1.0, 2.3]}, "TASK, a meta-GGA made for band gaps": {"k_mesh": "3×3×3, through Γ", "spin": "It was started with a moment, and the array's moments are all parallel. An edge's level is the two spins' mean.", "outcome": "It gives no free carriers.", "moment_bohr_magnetons": {"cell": 1.0, "in_the_dopant's_sphere": 3.01, "in_its_neighbours'": -0.65}, "undoped_gap_eV": 1.395, "conduction_edge": {"shift_eV": 0.043, "weight_kept_percent": 83, "on_the_dopant_percent": 0.7, "split_in_the_majority_spin_between": [{"shift_eV": 0.012, "weight_percent": 42}, {"shift_eV": 0.094, "weight_percent": 28}, {"shift_eV": 0.245, "weight_percent": 17}], "minority_spin_over_majority_eV": -0.063}, "valence_edge": {"note": "It isn't well defined, since the dopant spreads its weight over levels that lie well apart.", "split_in_the_majority_spin_between": [{"shift_eV": -0.2, "weight_percent": 63}, {"shift_eV": 0.288, "weight_percent": 21}, {"shift_eV": 0.722, "weight_percent": 12}]}, "gap_between_the_cell's_filled_and_empty_bands_at_the_k_points_run_eV": 0.349, "next_valleys": [{"band": "conduction", "at": "0.25 of the way from K to H", "from_the_edge_when_undoped_eV": 0.097, "change_eV": -0.003}, {"band": "valence", "at": "K", "from_the_edge_when_undoped_eV": 0.222, "change_eV": null}], "impurity_bands_in_the_gap": [{"spin": "majority", "mean_eV": 0.26, "range_eV": [0.19, 0.29], "filled_percent": 100, "on_the_dopant_percent": 9, "on_its_neighbours_percent": 14, "can_hold_electrons": 1}, {"spin": "majority", "mean_eV": 0.75, "range_eV": [0.64, 0.88], "filled_percent": 0, "on_the_dopant_percent": 23, "on_its_neighbours_percent": 32, "can_hold_electrons": 4}], "dopant's_own_levels": [{"shell": "d", "lies": "in the gap", "spin": "majority", "mean_eV": 0.7, "range_eV": [0.64, 0.77], "filled_percent": 0, "on_the_dopant_percent": 36}, {"shell": "d", "lies": "in the conduction band", "spin": "minority", "mean_eV": 2.47, "range_eV": [2.31, 2.65], "filled_percent": 0, "on_the_dopant_percent": 37}], "energies_looked_at_eV": [-1.1, 2.6]}, "LAK, a meta-GGA made for gaps and bonding": {"k_mesh": "3×3×3, through Γ", "spin": "It was started with a moment, and the array's moments are all parallel. An edge's level is the two spins' mean.", "outcome": "It gives no free carriers.", "moment_bohr_magnetons": {"cell": 1.0, "in_the_dopant's_sphere": 2.66, "in_its_neighbours'": -0.48}, "undoped_gap_eV": 1.201, "conduction_edge": {"shift_eV": 0.048, "weight_kept_percent": 83, "on_the_dopant_percent": 1.2, "split_in_the_majority_spin_between": [{"shift_eV": 0.014, "weight_percent": 44}, {"shift_eV": 0.079, "weight_percent": 13}, {"shift_eV": 0.139, "weight_percent": 11}, {"shift_eV": 0.269, "weight_percent": 15}], "minority_spin_over_majority_eV": -0.077}, "valence_edge": {"note": "It isn't well defined, since the dopant spreads its weight over levels that lie well apart.", "split_in_the_majority_spin_between": [{"shift_eV": -0.217, "weight_percent": 57}, {"shift_eV": 0.222, "weight_percent": 25}, {"shift_eV": 0.68, "weight_percent": 13}]}, "gap_between_the_cell's_filled_and_empty_bands_at_the_k_points_run_eV": 0.455, "next_valleys": [{"band": "conduction", "at": "0.25 of the way from K to H", "from_the_edge_when_undoped_eV": 0.263, "change_eV": -0.017}, {"band": "valence", "at": "K", "from_the_edge_when_undoped_eV": 0.222, "change_eV": null}], "conduction_band_at_the_level_that_one_electron_for_each_dopant_would_reach": {"slope_over_the_undoped_band's": 0.99, "with_only_the_seven_nearest_put_down_to_the_array": 0.99, "with_the_array's_own_slowing": 0.97, "weight_kept_percent": 83, "on_the_dopant_percent": 2.6, "mostly_in_its_shell": "d", "on_the_replaced_atom_when_undoped_percent": 3.2}, "impurity_bands_in_the_gap": [{"spin": "majority", "mean_eV": 0.2, "range_eV": [0.13, 0.23], "filled_percent": 100, "on_the_dopant_percent": 10, "on_its_neighbours_percent": 14, "can_hold_electrons": 1}, {"spin": "majority", "mean_eV": 0.82, "range_eV": [0.68, 0.99], "filled_percent": 0, "on_the_dopant_percent": 27, "on_its_neighbours_percent": 28, "can_hold_electrons": 4}], "dopant's_own_levels": [{"shell": "d", "lies": "in the gap", "spin": "majority", "mean_eV": 0.88, "range_eV": [0.75, 0.99], "filled_percent": 0, "on_the_dopant_percent": 40}, {"shell": "d", "lies": "in the conduction band", "spin": "minority", "mean_eV": 2.02, "range_eV": [1.46, 2.33], "filled_percent": 0, "on_the_dopant_percent": 37}], "energies_looked_at_eV": [-1.1, 2.4]}, "no_result": {"HSE06": "It wasn't run in this cell."}, "agreement": "The methods agree on the number of free carriers."}, "run_times": ["PBEsol relaxation of a doped cell in VASP, 6 runs (72 atoms): 904 to 2,121 s each on 16 vCPUs (AMD EPYC, Intel Xeon).", "r²SCAN+rVV10 relaxation of a doped cell in VASP, 4 runs (72 atoms): 1,549 to 5,880 s each on 32 vCPUs (AMD EPYC, Intel Xeon).", "r²SCAN bands of the doped cell in VASP (72 atoms): 1,961 s on 32 vCPUs (Intel Xeon).", "r²SCAN bands of the undoped cell in VASP (72 atoms): 849 s on 32 vCPUs (AMD EPYC).", "TASK bands of the doped cell in VASP (72 atoms): 2,160 s on 32 vCPUs (Intel Xeon).", "TASK bands of the undoped cell in VASP (72 atoms): 707 s on 32 vCPUs (Intel Xeon).", "LAK bands of the doped cell in VASP (72 atoms): 1,870 s on 32 vCPUs (Intel Xeon).", "LAK bands of the undoped cell in VASP (72 atoms): 749 s on 32 vCPUs (Intel Xeon).", "r²SCAN+rVV10 stress of the doped cell in VASP (72 atoms): 4,858 s on 32 vCPUs (AMD EPYC).", "r²SCAN+rVV10 stress of the undoped cell in VASP (72 atoms): 529 s on 32 vCPUs (Intel Xeon)."]}